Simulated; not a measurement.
{"formula": "HfTiFe2Co2Al2", "space_group": "P-4m2", "property": "Bader charges", "method": {"name": "r²SCAN, with Bader's analysis of the density", "program": "our DFT code", "known_error": "In our tests on over 100 crystals, our DFT code's and VASP's mean charges of an element differed by 0.01 e in the median, and by about 0.3 e at most, in perchlorates, where our DFT code's match a calculation with all the electrons."}, "notes": ["Sites are numbered by element in the order of the structure's list, and are given only where an element's atoms differ by 0.05 e or more.", "A Bader charge is not an oxidation state: in a salt it's usually smaller, and in an alloy it also counts how the atoms share the space.", "Our own script averages the atoms' charges, and gives any maximum of the density on a bond between two like atoms of a non-metal or metalloid to those atoms.", "The values leave out spin–orbit coupling.", "The remaining notes are on the crystal's structure and ground state.", "r²SCAN puts the magnetic metals Cr, Fe and Co too low in energy beside many of their compounds, so one that has been made can seem unstable, most of all where that element is among its competing phases.", "In an intermetallic compound, boride, carbide or silicide of a transition metal, the gap in r²SCAN can be too wide as well as too narrow."], "structure": {"cell": {"a": 4.146, "c": 5.877}, "sites": [["Hf", "1a", 0, 0, 0], ["Ti", "1c", 0.5, 0.5, 0.5], ["Fe", "2g", 0, 0.5, 0.2602], ["Co", "2g", 0, 0.5, 0.7412], ["Al", "1b", 0.5, 0.5, 0], ["Al", "1d", 0, 0, 0.5]], "relaxed_in": "r²SCAN", "starting_structure": "a calculated one from the Open Quantum Materials Database"}, "values": {"mean_charges_e": {"Hf": 1.41, "Ti": 1.38, "Fe": -1.41, "Co": -1.67, "Al": 1.68}, "charges_of_unlike_sites_e": {"Al1": 1.57, "Al2": 1.79}, "mean_basin_volumes_Å3": {"Hf": 12.2, "Ti": 9.1, "Fe": 16.4, "Co": 17.0, "Al": 6.5}}, "ground_state": {"method": "r²SCAN", "program": "our DFT code", "energy_above_hull_meV_per_atom": 56, "magnetic_order": "none"}, "run_times": {"this_property": ["Our DFT code, r²SCAN single point with Bader charges (8 atoms, 392 k-points): 27 s on 4 vCPUs (AMD EPYC)."]}}